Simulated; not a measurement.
{"formula": "NaMgF3", "space_group": "Pnma", "property": "the elastic constants, and the bulk, shear and Young's moduli, in a hybrid", "method": {"name": "small strains in a hybrid, starting from the crystal as relaxed in r²SCAN0", "program": "dft", "run_in": "r²SCAN0", "as_run": ["The DFT code strained the relaxed crystal in r²SCAN0. Its stresses are corrected for a coarse k-mesh by runs of r²SCAN."], "in_general": "The crystal is strained slightly along each independent direction, in the hybrid that relaxed it and its own magnetic order. Each cell's atoms are relaxed on a coarse k-mesh, and r²SCAN's change of stress on a fine one corrects for that, except in a magnetic or correlated insulator, or where a strain nearly closes r²SCAN's gap. The moduli are Hill's means at 0 K. The DFT code relaxes the crystal and each strained cell's atoms, and gives the stresses. Our own scripts combine them and fit the constants."}, "notes": ["The DFT code strained the relaxed crystal in r²SCAN0. Its stresses are corrected for a coarse k-mesh by runs of r²SCAN."], "structure": {"cell": {"a": 5.446, "b": 7.577, "c": 5.287}, "sites": [["Na", "4c", 0.0513, 0.25, 0.4862], ["Mg", "4a", 0, 0, 0], ["F", "4c", 0.4695, 0.25, 0.594], ["F", "8d", 0.2044, 0.5493, 0.7017]], "relaxed_in": "r²SCAN0", "starting_structure": "a measured one from the Crystallography Open Database"}, "values": {"bulk_modulus_in_GPa": 81, "shear_modulus_in_GPa": 49, "Young's_modulus_in_GPa": 122}, "notes_on_the_results": {"notes": ["Elastic constants in GPa (atoms relaxed under strains of about 1%, x along a and y in the plane of a and b): C₁₁ = 156, C₁₂ = 45.3, C₁₃ = 57.5, C₂₂ = 154, C₂₃ = 40.5, C₃₃ = 134, C₄₄ = 43.5, C₅₅ = 52.8, C₆₆ = 50.3.", "A polycrystal, by Hill's mean: bulk modulus 80.9 GPa, shear modulus 49.0 GPa, Young's modulus 122 GPa, Poisson's ratio 0.25.", "Held at the hybrid's lattice and not its own, and with its atoms relaxed, r²SCAN gives a bulk modulus of 84.5 GPa and a shear modulus of 48.4 GPa."]}, "run_times": {"this_calculation": ["r²SCAN relaxation in a fixed cell for the elastic constants, 7 runs (20 atoms, 96 k-points): from 6 s (3 steps) to 25 s (4 steps) on 16 vCPUs, summing to 81 s.", "r²SCAN0 relaxation in a fixed cell for the elastic constants, 6 runs (20 atoms, 18 k-points, 3 steps): 17 to 23 s each on 16 vCPUs, summing to 2.0 min.", "r²SCAN single point for the elastic constants, 12 runs (20 atoms): from 8 s (18 k-points) to 25 s (96 k-points) on 4 vCPUs (Intel Xeon), summing to 3.2 min.", "Together these used 67 vCPU-minutes."]}}